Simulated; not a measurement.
{"property": "hyperfine couplings of a paramagnetic defect, as ESR and ENDOR would see them", "host": "bixbyite Y₂O₃", "formula": "Y2O3", "defect": "vanadium (V, which isn't a vacancy) on a site of Y", "symbol": "V_Y", "charge": 0, "spin_S": "1", "lies_on": "site 1 of Y's 2 kinds (6 O at a mean 2.28 Å in the crystal)", "method": "Every coupling is calculated by DFT, and not measured, in the plane-wave PAW program VASP 6.6.1 (a patched build), with the tensors as in Szász, Hornos, Marsman and Gali (Phys. Rev. B 88, 075202). Each is under its method's name: the screened hybrid HSE06; DD-PBE0, an unscreened hybrid with a share of 1/ε∞ = 0.267 of exact exchange (with ε∞ from r²SCAN in our DFT code); the meta-GGA r²SCAN; or the GGA PBEsol. With less exact exchange a trapped carrier tends to spread further. The cell has 160 sites, on r²SCAN's lattice from our DFT code, with the Γ point alone, a cutoff of 400 eV and the PAW files O, V_pv and Y_sv. The starting structure and the spin came from an earlier search over sites, shapes and spins, in r²SCAN and HSE06 in our DFT code. HSE06 relaxed it at that spin, aiming at forces under 0.05 eV/Å. Each method was then made self-consistent at that one structure and spin, from HSE06's orbitals. The contact term includes VASP's perturbative term for the core's polarisation at O and V, which VASP finds with a GGA's potential in every method. It leaves out the frozen core's polarisation at Y. No zero-field splitting is given, since this method can't give one for spins on heavier atoms or on separate anions. The calculation is scalar-relativistic, with no spin–orbit coupling, and so has no g shift and no orbital term. It has no vibrations either. Nuclear spins, moments and abundances are from EasySpin's table, after Stone (IAEA INDC(NDS)-0658 and 0650). For V the quadrupole moment is from Stone's later table (INDC(NDS)-0833).", "lab_check": "For transition-metal guests' own nuclei, the method missed its check against 28 measured couplings: HSE06's median error in a coupling's size was 39%, with 8 within 30%. DD-PBE0's was 39%, r²SCAN's 51% and PBEsol's 48%. Even the 16 d³ and d⁵ ions of V to Fe, which have little orbital moment, were all too small in size in HSE06, by 30 to 57%. The 5 d⁷ and d⁸ ions of Co, Ni and Cu, whose orbital term is left out, were all too large, by 15 to 216%. For nuclei other than transition-metal guests' own, the method passed its check against 73 measured couplings of 45 centres: HSE06's median error in a coupling's size was 7%, with 65 within 30%. DD-PBE0's was 7%, r²SCAN's 10% and PBEsol's 19%. HSE06's median error in 16 measured quadrupole couplings' sizes was 8%, and 58 of 71 centres had the point group of their source's model. Signs weren't checked, and many of the measured values were read from abstracts or from others' tables. Another 8 measured centres have no finished calculation.", "known_error": "In tests in HSE06 on a few centres, the largest coupling of the atom with the most spin changed by up to 7% in a cell twice as large (5 centres, in SiC, AlN, Si₃N₄ and HfO₂), by up to 3% with a higher cutoff and finer grids (9 centres), and by under 1% when relaxed further (10). In the first two of those tests, weaker couplings changed by up to 11% and 6%. All of those were at the Γ point. For five more centres in smaller cells of InGaZnO₄, In₂O₃ and ZnO, three of them at a mean-value point, the higher cutoff and finer grids changed none by over 4%. In narrower gaps the spin reaches further, and the errors are larger: for Se⁺ in Si, in PBEsol, 512 sites on a mesh changed the nearest Si's coupling by about 20%, and a weaker one by over a factor of two. Each PAW file was tested on a few small radicals or free ions, against all-electron X2C in PySCF in the same functional, with the coupling's operator by our own code. Each isotope below has VASP's error in a for the worst test with s-like spin, and for the worst with pure p or d spin, whose a comes from polarisation alone, where there was such a test. Those errors are percentages of the all-electron HSE06 value, and a positive one lies on the side away from zero. With p or d spin, much of r²SCAN's and PBEsol's difference from HSE06 in a is this error in the core's treatment, so b and the atoms' spins compare the functionals more fairly. The field gradients weren't tested in that way. Quadrupole couplings of B, Zn, Ga, Ge and In may be somewhat off. Searching 47 defects again, with three times the random moves, found a state that was over 0.1 eV lower at 5 of their 154 stable charges (3%), all in oxides.", "definitions": "Couplings are for H = S·A·I, with the state's whole spin S, and include the sign of the isotope's magnetic moment. The isotropic part a is the contact term. The axial part b is half of the dipolar principal value of largest size, so an axial tensor has a + 2b along its axis and a − b across it. At g = 2, 28.0 MHz splits a line by 1 mT. Vzz is the electric field gradient's principal value of largest size, and η is |Vxx − Vyy|/|Vzz|. In the methods other than HSE06, b and Vzz are from the principal values whose axes lie nearest to HSE06's. An atom's spin is the net spin, in electrons, of all the space that is nearer to it than to any other atom, so a vacancy's is shared among its neighbours. The parts by angular momentum are those within its PAW sphere, which misses much of a diffuse orbital and can take in some of a neighbour's. Places are in Å from the defect's middle. They and the axes are in the Cartesian frame of the primitive cell below. A small v is a vacancy.", "notes": ["In PBEsol the spin on its main atom has another shape than in HSE06, so the electronic state there is probably another one.", "Spin lies in the d shell of V. Except in high-spin d⁵ and octahedral d³, the missing orbital term can change its couplings by up to a factor of three, or even their sign."], "structure_in_HSE06": {"in_words": "One V lies on a 6-fold site of Y, with 6 O at 2.10 to 2.17 Å.", "atoms_as_element_x_y_z_spin": ["V 0.00 0.00 0.00 1.90", "O -0.91 1.38 1.30 0.01", "O 0.91 -1.38 -1.30 0.01", "O -1.37 -1.32 0.91 0.01", "O 1.37 1.32 -0.91 0.01", "O -1.34 0.95 -1.41 0.02", "O 1.34 -0.95 1.41 0.02"]}, "spin_on_all_atoms_by_element": {"HSE06": {"O": 0.09, "V": 1.9, "Y": 0.01}, "DD-PBE0": {"O": 0.09, "V": 1.9, "Y": 0.01}, "r²SCAN": {"O": 0.1, "V": 1.89, "Y": 0.01}, "PBEsol": {"O": 0.11, "V": 1.86, "Y": 0.02}}, "isotopes": {"⁵¹V": {"I": "7/2", "γ/2π_MHz/T": 11.213, "Q_barn": -0.052, "natural_abundance_percent": 99.75, "tests_on_radicals": {"with pure d spin": {"all_electron_a_in_HSE06_MHz": -278, "VASP's_error_percent": {"HSE06": 1, "PBEsol": 5}}}}, "¹⁷O": {"I": "5/2", "γ/2π_MHz/T": -5.774, "Q_barn": -0.0256, "natural_abundance_percent": 0.038, "tests_on_radicals": {"with s-like spin": {"all_electron_a_in_HSE06_MHz": -275, "VASP's_error_percent": {"HSE06": 3, "r²SCAN": 15, "PBEsol": 6}}, "with pure p spin": {"all_electron_a_in_HSE06_MHz": -58.8, "VASP's_error_percent": {"HSE06": 5, "r²SCAN": 69, "PBEsol": 19}}, "VASP's_error_in_b_in_HSE06_percent": 2}}, "⁸⁹Y": {"I": "1/2", "γ/2π_MHz/T": -2.095, "natural_abundance_percent": 100.0, "tests_on_radicals": {"with pure d spin": "none", "with s-like spin": {"all_electron_a_in_HSE06_MHz": -782, "VASP's_error_percent": {"HSE06": 3, "r²SCAN": 4, "PBEsol": 3}}, "VASP's_error_in_b_in_HSE06_percent": 8}}}, "about_the_shells": "No symmetry was imposed on the runs. The approximate point group has those of the crystal's operations that keep the nearby atoms within 0.07 Å (0.2 Å in a flexible network, if its bonds match), and the main spins and their couplings within 15%, in HSE06 or on a mesh if one was run. Spins and tensors are averaged over it, since the supercell and its k-point often have less symmetry than the defect. Where they split like nuclei by more than that, the group found is too low. A shell is the nuclei of one element that lie about as far from the defect's middle and whose principal values match within about 5% of the largest, by symmetry or by chance. Its values are their mean, and its place, neighbours and axis are those of one of them. Only the defect's own atoms, those with the most spin and the most strongly coupled are given, and none that lies nearly as close to the defect's image in the next cell. The values are for one frozen structure, whose spin can be gathered on fewer atoms than ESR finds. A real centre that hops or tunnels between like distortions shows their average, and one on another of the host's sites may differ.", "approximate_point_group": "Ci", "shells": [{"nucleus": "⁵¹V", "count": 1, "role": "the defect's own and the one with the most spin in HSE06", "place_Å": "0.00 0.00 0.00", "neighbours": "6 O at 2.10 to 2.17 Å", "spin_on_each_atom": {"HSE06": 1.903, "DD-PBE0": 1.903, "r²SCAN": 1.89, "PBEsol": 1.865}, "spin_in_its_sphere_in_HSE06": {"s": 0.011, "p": 0.012, "d": 1.843}, "isotropic_a_MHz": {"HSE06": -138, "DD-PBE0": -141, "PBEsol": -103}, "core's_part_of_a_in_HSE06_MHz": -242, "axial_b_MHz": {"HSE06": 28.3, "DD-PBE0": 28.3, "r²SCAN": 33.9, "PBEsol": 46.9}, "principal_values_in_HSE06_MHz": [-176, -157, -81.7], "axis_of_b_in_HSE06": "0.51 -0.59 0.62", "quadrupole_coupling_eQVzz/h_MHz": {"HSE06": -8.89, "DD-PBE0": -8.88, "r²SCAN": -7.79, "PBEsol": 7.48}, "η_in_HSE06": 0.67}, {"nucleus": "¹⁷O", "count": 2, "place_Å": "1.34 -0.95 1.41", "from_the_nearest_atom_with_the_most_spin_Å": 2.17, "neighbours": "1 V at 2.17 Å and 3 Y at 2.26 to 2.31 Å", "spin_on_each_atom": {"HSE06": 0.019, "DD-PBE0": 0.019, "r²SCAN": 0.029, "PBEsol": 0.027}, "spin_in_its_sphere_in_HSE06": {"p": 0.004}, "isotropic_a_MHz": {"HSE06": 1.26, "DD-PBE0": 1.23, "r²SCAN": -1.36, "PBEsol": 2.28}, "core's_part_of_a_in_HSE06_MHz": 0.48, "axial_b_MHz": {"HSE06": 1.31, "DD-PBE0": 1.28, "r²SCAN": 1.13, "PBEsol": 1.58}, "principal_values_in_HSE06_MHz": [3.87, -0.39, 0.29], "axis_of_b_in_HSE06": "0.67 -0.37 0.65", "quadrupole_coupling_eQVzz/h_MHz": {"HSE06": -2.17, "DD-PBE0": -2.18, "r²SCAN": -2.2, "PBEsol": -2.15}, "η_in_HSE06": 0.25}, {"nucleus": "¹⁷O", "count": 2, "place_Å": "1.37 1.32 -0.91", "from_the_nearest_atom_with_the_most_spin_Å": 2.11, "neighbours": "1 V at 2.11 Å and 3 Y at 2.28 to 2.33 Å", "spin_on_each_atom": {"HSE06": 0.013, "DD-PBE0": 0.013, "r²SCAN": 0.01, "PBEsol": 0.013}, "spin_in_its_sphere_in_HSE06": {"p": -0.001}, "isotropic_a_MHz": {"HSE06": 1.37, "DD-PBE0": 1.33, "r²SCAN": 0.1, "PBEsol": 1.9}, "core's_part_of_a_in_HSE06_MHz": 0.05, "axial_b_MHz": {"HSE06": -1.53, "DD-PBE0": -1.51, "r²SCAN": -1.79, "PBEsol": -2.16}, "principal_values_in_HSE06_MHz": [3.69, 2.1, -1.7], "axis_of_b_in_HSE06": "0.73 -0.57 0.37", "quadrupole_coupling_eQVzz/h_MHz": {"HSE06": -2.01, "DD-PBE0": -2.02, "r²SCAN": -2.04, "PBEsol": -1.96}, "η_in_HSE06": 0.61}, {"nucleus": "¹⁷O", "count": 2, "place_Å": "0.91 -1.38 -1.30", "from_the_nearest_atom_with_the_most_spin_Å": 2.1, "neighbours": "1 V at 2.10 Å and 3 Y at 2.29 to 2.33 Å", "spin_on_each_atom": {"HSE06": 0.011, "DD-PBE0": 0.011, "r²SCAN": 0.008, "PBEsol": 0.013}, "spin_in_its_sphere_in_HSE06": {"p": -0.002}, "isotropic_a_MHz": {"HSE06": 1.38, "DD-PBE0": 1.34, "r²SCAN": 0.15, "PBEsol": 1.93}, "core's_part_of_a_in_HSE06_MHz": -0.08, "axial_b_MHz": {"HSE06": -1.59, "DD-PBE0": -1.56, "r²SCAN": -1.84, "PBEsol": -2.19}, "principal_values_in_HSE06_MHz": [3.58, 2.37, -1.8], "axis_of_b_in_HSE06": "0.34 -0.58 0.74", "quadrupole_coupling_eQVzz/h_MHz": {"HSE06": -1.95, "DD-PBE0": -1.96, "r²SCAN": -1.96, "PBEsol": -1.9}, "η_in_HSE06": 0.54}, {"nucleus": "⁸⁹Y", "count": 4, "place_Å": "-0.03 2.61 -2.25", "from_the_nearest_atom_with_the_most_spin_Å": 3.44, "neighbours": "6 O at 2.25 to 2.33 Å", "spin_on_each_atom": {"HSE06": 0.001, "DD-PBE0": 0.001, "r²SCAN": 0.002, "PBEsol": 0.002}, "spin_in_its_sphere_in_HSE06": {"s": 0.001, "p": 0.001}, "isotropic_a_MHz": {"HSE06": -2.04, "DD-PBE0": -2.0, "r²SCAN": -2.57, "PBEsol": -2.56}, "axial_b_MHz": {"HSE06": -0.15, "DD-PBE0": -0.15, "r²SCAN": -0.15, "PBEsol": -0.15}, "principal_values_in_HSE06_MHz": [-2.34, -1.97, -1.81], "axis_of_b_in_HSE06": "0.01 0.87 -0.50"}, {"nucleus": "⁸⁹Y", "count": 2, "place_Å": "2.24 0.02 -2.60", "from_the_nearest_atom_with_the_most_spin_Å": 3.43, "neighbours": "6 O at 2.25 to 2.33 Å", "spin_on_each_atom": {"HSE06": 0.0, "DD-PBE0": 0.0, "r²SCAN": 0.0, "PBEsol": 0.001}, "isotropic_a_MHz": {"HSE06": -0.84, "DD-PBE0": -0.84, "r²SCAN": -0.36, "PBEsol": 0.18}, "axial_b_MHz": {"HSE06": -0.1, "DD-PBE0": -0.1, "r²SCAN": -0.06, "PBEsol": -0.04}, "principal_values_in_HSE06_MHz": [-1.04, -0.81, -0.68], "axis_of_b_in_HSE06": "-0.53 0.02 0.85"}], "agreement_between_methods": {"about": "Each is against HSE06. The overlap is 1 − Σ|s − s′|/Σ(|s| + |s′|) over all atoms, and is 1 where their spins are the same. The counts and the mean are over the shells above that have a principal value of 5 MHz or more in HSE06, and the mean is of the changes' sizes, in the principal value whose axis lies nearest to that of HSE06's largest. DD-PBE0 has nearly HSE06's share of exact exchange in this host, so their agreement is little test.", "DD-PBE0": {"overlap_of_the_atoms'_spins": 1.0, "shells_with_the_same_sign_of_a": "1 of 1", "mean_change_in_the_largest_principal_value_percent": 1}, "r²SCAN": {"overlap_of_the_atoms'_spins": 0.99, "shells_with_the_same_sign_of_a": "1 of 1", "mean_change_in_the_largest_principal_value_percent": 19}, "PBEsol": {"overlap_of_the_atoms'_spins": 0.98, "shells_with_the_same_sign_of_a": "1 of 1", "mean_change_in_the_largest_principal_value_percent": 0}}, "host_crystal": {"space_group": "Ia-3", "primitive_cell_Å": ["5.3045 5.3045 5.3045", "5.3045 -5.3045 -5.3045", "-5.3045 5.3045 -5.3045"], "supercell_matrix": [[-1, 1, 0], [0, -1, 1], [1, 2, 1]], "nearest_image_Å": 15}, "run_times": ["a rough start in PBEsol or PBEsol+U, an HSE06 relaxation, and the couplings in HSE06 and then in the three other methods, in VASP (160 atoms): 51,444 s on 32 vCPUs (AMD EPYC)."]}